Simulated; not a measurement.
{"formula": "Rh3PdGa2", "space_group": "Pmc2_1", "property": "orbital make-up of the electronic states", "method": {"name": "r²SCAN, with Löwdin's projections of the states", "program": "our DFT code", "known_error": "In our tests on 61 crystals, our DFT code and VASP agreed within 0.05 eV on a centre and 1 point on a share nine times in ten, but another choice of orbitals often changes a share by 10 to 60% of itself, and typically moves a centre by 0.1 eV, or by 0.3 for an early metal's d and 0.7 for a metal's p."}, "notes": ["Our DFT code projects the states on free atoms' orbitals, made orthogonal by Löwdin's method, and our own script averages over energy, so counts and shares are approximate.", "A shell's centre is the mean energy of the middle 80% of its filled states, over all its element's atoms, and its marks are the means around their 10% and 90% points. Its count includes its share of the bonds, so a formally empty shell has one too.", "Energies are from the Fermi level, and states are counted down to −12 eV, or −17 for Ga 4s and Ga 4p. A shell may have gaps between its marks, so its centre is a mean and needn't be a level. Weight in a distant band can pull a mark far out, and the centre too.", "Densities of states are of both spins, and are converged to about 5%, except beside narrow peaks and in dips. Those at the Fermi level are averaged over about 0.1 eV, so beside a steep edge they take in its tail.", "The rest of the states lies in shells that aren't named, such as most elements' outer s, or in no orbital, as between the atoms. Most metals' empty p shells aren't projected on, so their neighbours' counts and shares take in part of that weight."], "values": {"filled_shells": {"Rh 4d": {"electrons_per_atom": 8.3, "centre_eV": -2.46, "lower_mark_eV": -4.8, "upper_mark_eV": -0.7}, "Pd 4d": {"electrons_per_atom": 9.2, "centre_eV": -3.17, "lower_mark_eV": -5.1, "upper_mark_eV": -1.1}, "Ga 4s": {"electrons_per_atom": 1.1, "centre_eV": -7.27, "lower_mark_eV": -8.9, "upper_mark_eV": -2.5}, "Ga 4p": {"electrons_per_atom": 2.0, "centre_eV": -3.9, "lower_mark_eV": -6.5, "upper_mark_eV": -1.3}}, "states_at_the_fermi_level_per_eV_per_atom": 0.65, "mean_states_per_eV_per_atom_in_ranges_from_the_fermi_level": {"−1.5 to 0 eV": 1.12, "−0.3 to 0 eV": 0.59, "0 to 0.3 eV": 0.72, "0 to 1.5 eV": 0.44}, "shares_at_the_fermi_level_percent": {"Rh 4d": 76, "Pd 4d": 11, "Ga 4p": 8, "Ga 4s": 2, "the rest": 4}, "states_at_the_fermi_level_per_eV_per_atom_of_its_element": {"Rh 4d": 0.99, "Pd 4d": 0.41, "Ga 4s": 0.03, "Ga 4p": 0.15}}, "structure": {"cell": {"a": 4.125, "b": 7.654, "c": 5.293}, "sites": [["Rh", "2a", 0, 0.0286, 0], ["Rh", "2a", 0, 0.3183, 0.3558], ["Rh", "2b", 0.5, 0.18, 0.7046], ["Pd", "2b", 0.5, 0.4687, 0.0643], ["Ga", "2a", 0, 0.3456, 0.8356], ["Ga", "2b", 0.5, 0.1472, 0.2278]], "relaxed_in": "r²SCAN", "starting_structure": "a calculated one from the Alexandria database"}, "ground_state": {"method": "r²SCAN", "program": "our DFT code", "energy_above_hull_meV_per_atom": 10, "magnetic_order": "none"}, "notes_on_the_results": {"notes": ["Within 1.5 eV of the Fermi level the density of states, per eV and atom and averaged over about 0.1 eV, is highest (1.45) at −0.90 eV. Within 1.5 eV of the Fermi level it is lowest (0.26) at the upper end of that range."]}, "run_times": {"this_property": ["Our DFT code, r²SCAN single point with density of states (12 atoms, 315 k-points, 1,872-point k-mesh for the density of states): 62 s on 16 vCPUs (AMD EPYC)."]}}